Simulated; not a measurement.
{"formula": "TmCd", "space_group": "Pm-3m", "property": "the elastic constants, and the bulk, shear and Young's moduli", "method": {"name": "small strains, starting from the crystal as relaxed in MS2", "program": "VASP 6.6.1", "run_in": "MS2", "as_run": ["VASP strained the relaxed crystal, in MS2."], "in_general": "The cell is strained slightly along each independent direction, its atoms are relaxed, and the elastic constants are read from the stresses, in the ground state's own method and magnetic order. The moduli are Hill's means for a dense polycrystal at 0 K. They say how a perfect crystal gives at first, and nothing of when it yields or breaks. Our DFT code, VASP or ABINIT gives the forces and stresses, and our own scripts fit the constants to them. Outside our DFT code they also relax the atoms, and they correct VASP's stress for its cutoff.", "caveats": ["Our PAW files hold the 4f electrons of Tm in the core, as those of a trivalent ion, so its 4f moments and levels are left out unless a method treats that shell by name."]}, "notes": ["VASP strained the relaxed crystal, in MS2."], "caution": "Some of these results are doubtful; see the notes after them.", "structure": {"cell": {"a": 3.642}, "sites": [["Tm", "1a", 0, 0, 0], ["Cd", "1b", 0.5, 0.5, 0.5]], "relaxed_in": "MS2", "starting_structure": "a measured one from the Crystallography Open Database"}, "values": {"bulk_modulus_in_GPa": 69, "shear_modulus_in_GPa": 31, "Young's_modulus_in_GPa": 82}, "notes_on_the_results": {"notes": ["Elastic constants in GPa (atoms relaxed under strains of about 2%): C₁₁ = 88.3, C₁₂ = 59.0, C₄₄ = 51.8.", "A polycrystal, by Hill's mean: bulk modulus 68.7 GPa, shear modulus 31.3 GPa, Young's modulus 81.6 GPa, Poisson's ratio 0.30. The crystal is so anisotropic that the mean is only a rough guide, since Reuss's and Voigt's bounds put the shear modulus between 25.7 and 36.9 GPa."]}, "run_times": {"this_calculation": ["The learned potential PET-OMat, finite-difference Hessian to precondition DFT's relaxation, 2 runs (2 atoms): 1 s each on 4 vCPUs (AMD EPYC).", "VASP, MS2 relaxation in a fixed cell for the elastic constants, 2 runs (2 atoms, 22×22×22 k-mesh, 1 step): 3.8 to 4.3 min each on 16 vCPUs (Intel Xeon).", "Together these used 2.2 vCPU-hours."]}}